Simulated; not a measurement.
{"subject": "Segregation of Cu in place of Sc to the Σ5 (210)[001] symmetric tilt boundary of Al3Sc (L12)", "series": ["Guests in place of Sc at the Σ5 (210)[001] symmetric tilt boundary of Al3Sc (L12), in which the guest changes", "Cu in place of Sc at the grain boundaries of Al3Sc (L12), in which the boundary changes"], "method": "Plane-wave PAW r²SCAN, at a cutoff of 450 eV, with no spin–orbit coupling, zero-point energy or entropy. The periodic cell has 168 sites and one guest for every 1.12 nm² of the boundary, 9.1 Å from its images. Its size is fixed, and its second boundary, whose atoms are held, is 13.2 Å away. The learned potential PET-MAD proposed forms at the boundary from 23 starts. r²SCAN relaxed 4 of those forms, mostly the likeliest to be lowest. The perfect crystal, in a cell of 108 sites, was searched likewise. Throughout, the perfect crystal included, the guest replaces one Sc atom. It may prefer another sort of site, which isn't compared here. A guest beside a vacancy wasn't tried, and a large one may lie lower there. Relaxations ran to 0.015 eV/Å, looser than the program's default, on 3 k-points with a Gaussian smearing of 0.25 eV. Each energy is a single point on 18 k-points, at a smearing of 0.15 eV, with a search for lower electronic states, extrapolated to no smearing. In those the program solves a few k-points and interpolates to the rest, which isn't its default, and the search's trials take a coarser mesh. The other cells' meshes are about as dense. The other methods are such single points on r²SCAN's lowest structures, scaled to their own volume of Al3Sc: PBEsol (360 eV, lengths × 0.9961) and RPBE (360 eV, lengths × 1.0128). Neighbours are an element's atoms up to 1.25 times as far as its nearest. A Bader charge is left out where the program warned that the basins are ill-defined. A segregation energy is a form's energy less that of the guest's lowest form in the perfect crystal, so a negative one means that the boundary binds it. Whether the guest would dissolve or precipitate isn't tested.", "known_errors": "In our tests on 6 cases in conducting compounds, twice the area moved the lowest segregation energy by 0.03 eV on average (3% of the mean size, and at most 0.05 eV), and the change in the work of separation by 0.02 eV on average (2% of the mean size, and at most 0.03 eV). Harder searches on other potentials found a form over 0.05 eV lower, in the bulk or at the boundary, in 1 of 20 random cases, and on the faces in 1 of 20. The wider cells were of NiAl, RuAl and TiN, the searches were in those, ZrN and TaN, and neither had a silicide or an antisite.", "lab_check": "Too few measurements could be compared to pass or fail our segregation energies in conducting compounds. Against the only one, a loosely measured free energy in NiAl, r²SCAN bound the guest too strongly, by 438% of the measured size.", "clean_boundary": {"method": "r²SCAN", "crystal": "L12", "sigma": 5, "disorientation_deg": 36.87, "energy_J_m2": 0.9, "excess_volume_A": 0.41, "work_of_separation_J_m2": 2.28, "roomiest_hole_radius_A": 2.34, "roomiest_hole_radius_in_the_bulk_A": 2.04, "repeat_in_coincidence_cells": 1, "found_by": "A search of 1,721 trials on interatomic potentials, ranked by the learned PET-MAD, varied the grains' slide, the boundary's number of atoms and its repeat, at the crystal's composition. r²SCAN relaxed the lowest candidates, and this is the lowest of those that ended soundly, or the simplest that ties with it. Another form lies within 3% of its energy."}, "in_the_perfect_crystal": [{"form": "in place of Sc", "r²SCAN": {"site_without_the_guest": {"neighbours": "12 Al at a mean 2.89 Å", "Voronoi_volume_A3": 17.1}, "guest_off_that_site_A": 0.48, "guest_to_neighbours_A": {"Al": [2.55, 2.56, 2.56, 2.57, 2.83, 2.84, 2.85, 2.86, 3.15, 3.16, 3.17, 3.17]}, "guest_Voronoi_volume_A3": 15.9, "largest_move_of_the_host_A": 0.09, "guest_Bader_charge_e": -0.92}}], "at_the_boundary": [{"form": "off its site, 1.0 Å from the plane, with one Sc site (the tightest) left empty 2.1 Å away", "such_places_per_nm2": 5.36, "r²SCAN": {"site_without_the_guest": {"neighbours": "11 Al at a mean 2.89 Å", "Voronoi_volume_A3": 18.4}, "guest_off_that_site_A": 2.11, "guest_to_neighbours_A": {"Al": [2.5, 2.5, 2.55, 2.55, 2.57, 2.58, 3.04], "Sc": [2.77, 2.78]}, "guest_Voronoi_volume_A3": 15.9, "largest_move_of_the_host_A": 0.21, "segregation_energy_eV": -1.24}}, {"form": "off its site, 0.6 Å from the plane, with one Sc site (the roomiest) left empty 2.3 Å away", "such_places_per_nm2": 5.36, "r²SCAN": {"site_without_the_guest": {"neighbours": "13 Al at a mean 3.08 Å and 7 Sc at a mean 4.34 Å", "Voronoi_volume_A3": 20.7}, "guest_off_that_site_A": 2.29, "guest_to_neighbours_A": {"Al": [2.45, 2.45, 2.6, 2.6, 2.66, 2.81, 2.82], "Sc": [2.65, 2.81]}, "guest_Voronoi_volume_A3": 16.6, "largest_move_of_the_host_A": 0.23, "segregation_energy_eV": -0.85}}], "lowest_form": {"segregation_energy_eV": {"r²SCAN": -1.24, "PBEsol": -1.12, "RPBE": -1.01}, "agreement": "The methods agree on the sign. In r²SCAN, PBEsol and RPBE the boundary binds the guest. They span 0.23 eV, or 19% of the largest."}, "cohesion": {"method": "The cell is parted at the weakest cut that was found for the clean boundary (others may be as weak) by 13 Å of vacuum, with a dipole correction, and relaxed. The change in the work of separation is the guest's energy on the faces less that in its lowest form at the boundary (Rice and Wang's measure), so a positive one strengthens it and a negative one embrittles it. This is ideal brittle parting, with no plasticity, and it matters only as far as the guest gathers there. r²SCAN relaxed 4 of the potential's forms on the faces.", "lab_check": "Too few measurements could be compared to pass or fail our changes to cohesion in conducting compounds. r²SCAN had the right sign for 0 of 2 guests that mechanical tests find to strengthen NiAl's boundaries, or for 2 of 2 with the guest left where the cut finds it. No other compound was checked.", "with_the_guest_in_its_lowest_form_on_or_just_under_either_face": {"form": "in place of Sc, 1.4 Å beneath the outermost plane of a face that ends in Al, though open to the vacuum", "r²SCAN": {"site_without_the_guest": {"neighbours": "8 Al at a mean 2.91 Å"}, "guest_off_that_site_A": 0.66, "guest_to_neighbours_A": {"Al": [2.5, 2.52, 2.53, 2.53, 2.74, 2.75, 2.77, 2.77]}, "largest_move_of_the_host_A": 0.3, "guest_Bader_charge_e": -1.51, "change_in_work_function_eV": 0.13, "segregation_energy_eV": -1.08}, "change_in_work_of_separation_eV_per_guest": {"r²SCAN": 0.16, "PBEsol": 0.07, "RPBE": 0.12}, "at_this_coverage": {"r²SCAN": {"J_m2": 0.02, "percent_of_the_clean_work": 1.0}}, "agreement": "The methods agree on the sign. In r²SCAN, PBEsol and RPBE it raises the work of separation of the boundary. They span 0.09 eV, or 56% of the largest."}, "with_the_guest_left_where_that_cut_finds_it": {"form": "1.4 Å beneath the outermost plane of a face that ends in Al, though open to the vacuum, with one Sc site left empty 1.5 Å away", "r²SCAN": {"site_without_the_guest": {"neighbours": "11 Al at a mean 2.88 Å", "Voronoi_volume_A3": 18.4}, "guest_off_that_site_A": 1.5, "guest_to_neighbours_A": {"Al": [2.42, 2.42, 2.51, 2.51, 2.81], "Sc": [3.02]}, "largest_move_of_the_host_A": 0.21, "guest_Bader_charge_e": -1.38, "change_in_work_function_eV": 0.03, "segregation_energy_eV": -0.74}, "change_in_work_of_separation_eV_per_guest": {"r²SCAN": 0.5, "PBEsol": 0.48, "RPBE": 0.36}, "at_this_coverage": {"r²SCAN": {"J_m2": 0.07, "percent_of_the_clean_work": 3.1}}, "agreement": "The methods agree on the sign. In r²SCAN, PBEsol and RPBE it raises the work of this parting, which isn't the easiest. They span 0.14 eV, or 28% of the largest."}}, "structure": {"about": "The lowest form at the boundary, relaxed in r²SCAN, in Å, from the guest outwards. The boundary is normal to z.", "cell": [[12.26, 0.0, 0.0], [0.0, 9.138, 0.0], [0.0, 0.0, 26.415]], "atoms": "Cu 0.00 0.00 0.00; Al 2.14 -0.28 1.27; Al -2.14 -0.28 1.27; Al 1.97 -1.05 -1.23; Al -1.98 -1.05 -1.23; Al -1.90 1.70 -0.36; Al 1.90 1.70 -0.36; Sc 0.00 2.00 1.92; Sc 0.00 -2.77 0.13; Al 0.00 -1.01 2.87; Al 0.00 -1.89 -2.83; Al 0.00 3.52 -1.00; Al -2.06 -2.78 2.26; Al 2.06 -2.78 2.26; Al -2.00 -0.08 -3.75; Al 2.00 -0.08 -3.75; Al -2.00 2.60 -2.87; Al 2.00 2.60 -2.87; Al -2.05 0.82 3.87; Al 2.05 0.82 3.87; Sc 4.11 0.79 -1.95; Sc -4.10 0.79 -1.95; Al 2.02 -3.75 -1.86; Al -2.02 -3.75 -1.86; Al 2.01 4.20 0.78; Al -2.02 4.20 0.78; Sc -4.07 1.98 1.85; Sc 4.07 1.97 1.85; Sc 4.06 -2.72 0.11; Sc -4.06 -2.72 0.11; Al 0.00 1.70 -4.62; Al -4.11 -1.01 2.95; Al 4.11 -1.01 2.95; Al -2.05 3.51 3.28; Al 2.06 3.51 3.28; Al -4.07 -1.96 -2.80; Al 4.07 -1.96 -2.80; Sc 0.00 -3.74 3.97; Al 4.06 3.53 -0.93; Al -4.07 3.53 -0.93; Al 0.00 2.63 4.85; Al -2.04 -1.92 4.88; Al 2.05 -1.92 4.88; Sc 0.00 -1.03 -5.60; Sc 0.00 -0.11 5.74; Al -2.04 -2.85 -4.64; Al 2.04 -2.85 -4.64; Sc 0.00 4.46 -3.75; Al 6.13 -0.26 1.22; Al 6.13 -1.14 -1.23; Al -6.13 1.83 -0.25; Al -4.08 1.72 -4.67; Al 4.08 1.72 -4.67; Sc -4.10 -3.75 3.99; Sc 4.10 -3.75 3.99; Al -4.09 2.62 4.84; Al 4.09 2.62 4.84; Al -2.03 0.80 -6.53; Al 2.04 0.80 -6.53; Al -2.03 3.54 -5.58; Al 2.03 3.54 -5.58; Sc -4.09 -1.02 -5.58; Sc 4.09 -1.02 -5.58; Sc -4.08 -0.11 5.76; Sc 4.09 -0.11 5.76; Al -6.13 -2.74 2.25; Sc -4.07 4.45 -3.72; Sc 4.07 4.45 -3.72; Al -2.04 1.73 6.66; Al 2.04 1.73 6.66; Al -6.13 -0.10 -3.79; Al -6.13 2.63 -2.87; Al 0.00 -2.84 6.71; Al -6.13 0.82 3.86; Al 6.13 -3.80 -1.84; Al 0.00 -3.77 -6.49; Al 6.13 4.29 0.79; Al -2.04 4.49 5.83; Al 2.04 4.49 5.83; Al -6.13 3.48 3.26; Al -2.05 -1.95 -7.38; Al 2.05 -1.95 -7.38; Sc 0.00 2.65 -7.45; Al -2.04 -1.01 7.61; Al 2.04 -1.01 7.61; Al -6.13 -1.92 4.90; Al -6.13 -2.86 -4.62; Al -4.08 -2.84 6.72; Al 4.08 -2.84 6.72; Al 0.00 -0.08 -8.36; Sc 0.00 3.56 7.62; Al -4.09 -3.77 -6.48; Al 4.09 -3.77 -6.48; Al 0.00 0.81 8.51; Sc 4.08 2.64 -7.43; Sc -4.08 2.64 -7.43; Al -6.13 0.81 -6.53; Al -6.13 3.55 -5.58; Al -6.13 1.72 6.66; Al -4.08 -0.08 -8.36; Al 4.09 -0.08 -8.36; Sc -4.09 3.56 7.62; Sc 4.09 3.56 7.62; Al -4.08 0.81 8.51; Al 4.09 0.81 8.51; Al -6.13 4.48 5.83; Al -2.04 -3.75 8.57; Al 2.04 -3.75 8.57; Sc 0.00 -2.85 -9.21; Al 2.05 4.46 -8.31; Al -2.05 4.46 -8.31; Sc 0.00 -1.92 9.48; Al -2.04 1.72 -9.33; Al 2.05 1.72 -9.33; Al -6.13 -1.96 -7.37; Al -6.13 -1.01 7.62; Al -2.04 2.62 9.41; Al 2.04 2.62 9.41; Al -2.04 -0.96 -9.93; Al 2.05 -0.96 -9.93; Sc -4.09 -2.85 -9.21; Sc 4.09 -2.85 -9.22; Sc -4.09 -1.92 9.48; Sc 4.09 -1.92 9.48; Al 2.04 -0.11 10.34; Al -2.04 -0.10 10.34; Al 0.00 3.53 -10.26; Al -6.13 -3.75 8.58; Al 6.13 4.46 -8.30; Al -6.13 1.72 -9.32; Al 0.00 4.49 10.40; Sc 0.00 0.60 -11.32; Sc 0.00 1.72 11.25; Al -6.13 2.62 9.41; Al -4.08 3.53 -10.26; Al 4.09 3.53 -10.26; Al -6.13 -0.96 -9.93; Al -2.04 -3.86 -10.93; Al 2.05 -3.86 -10.93; Al 2.04 -2.85 11.36; Al -2.04 -2.85 11.36; Al 6.13 -0.10 10.34; Al -4.08 4.49 10.40; Al 4.09 4.49 10.40; Sc -4.08 0.60 -11.32; Sc 4.09 0.60 -11.32; Sc -4.08 1.72 11.25; Sc 4.09 1.72 11.25; Al 0.00 -1.04 12.30; Al -2.04 2.80 -11.97; Al 2.05 2.80 -11.97; Al -2.04 3.62 11.97; Al 2.04 3.62 11.97; Al -2.04 -1.77 -12.40; Al 2.05 -1.77 -12.40; Al -4.08 -1.04 12.30; Al 4.09 -1.04 12.30; Al -6.13 -3.86 -10.93; Al -2.04 0.71 12.96; Al 2.05 0.71 12.96; Al 6.13 -2.85 11.36; Sc 0.00 -3.97 -13.06; Al -6.13 2.80 -11.97; Al -6.13 3.62 11.97; Al -6.13 -1.77 -12.40; Sc -4.08 -3.97 -13.06; Sc 4.09 -3.97 -13.06; Al -6.13 0.71 12.96"}, "run_times": ["relaxations with the learned potential PET-MAD, which propose the guest's sites, 3 runs (108 to 168 atoms): 78 to 210 s each on 16 vCPUs (AMD EPYC).", "r²SCAN relaxation, 14 runs (108 to 168 atoms): 72 to 538 s each on 8 vCPUs (AMD EPYC).", "r²SCAN single point, with a search for lower electronic states, in the DFT code, 2 runs (108 atoms): 221 to 267 s each on 8 vCPUs (AMD EPYC).", "PBEsol stresses of the perfect crystal, for its lattice, in the DFT code (4 atoms): 5 s on 16 vCPUs (AMD EPYC).", "PBEsol single point, with a search for lower electronic states, in the DFT code, 2 runs (108 atoms): 75 to 129 s each on 8 vCPUs (AMD EPYC).", "RPBE stresses of the perfect crystal, for its lattice, in the DFT code (4 atoms): 5 s on 16 vCPUs (AMD EPYC).", "RPBE single point, with a search for lower electronic states, in the DFT code, 2 runs (108 atoms): 100 to 102 s each on 8 vCPUs (AMD EPYC).", "r²SCAN single point, with a search for lower electronic states, in the DFT code, 5 runs (168 atoms): 28 to 57 s each on one H200.", "PBEsol single point, with a search for lower electronic states, in the DFT code, 5 runs (168 atoms): 18 to 25 s each on one H200.", "RPBE single point, with a search for lower electronic states, in the DFT code, 4 runs (168 atoms): 24 to 31 s each on one H200.", "RPBE single point, with a search for lower electronic states, in the DFT code (168 atoms): 20 s on one H100.", "r²SCAN single point, with a search for lower electronic states, in the DFT code (168 atoms): 46 s on one H100."]}